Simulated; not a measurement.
{"formula": "C16H12CuN8", "space_group": "C2/c", "property": "magnetic ground state among collinear orders", "method": {"name": "r²SCAN+rVV10", "program": "dft", "known_error": "On insulators without a U in our tests, it told rightly whether a magnet has a net moment or is an antiferromagnet in 124 of 135, missed measured ordered moments by 0.4 μB on average, and gave an order to 9 of 22 that really have none. Its competing phases and elements may have used any of our builds. Put on one zero, their energies agreed within 0.13 meV per atom in nine of ten, but about one magnetic run in fifty ended in another state."}, "notes": ["The moments are spins alone, and a site's is that within a sphere whose radius is about 0.4 of its atom's shortest bond.", "A label such as N2 counts that element's sites, in the structure's order.", "This is the lowest state found from eight collinear starts.", "Without a U, the gap in r²SCAN+rVV10 of a compound with moments on an open d shell can be several times too narrow."], "caution": "Some of these results are doubtful; see the notes after them.", "structure": {"cell": {"a": 18.073, "b": 8.96, "c": 12.754, "beta": 129.33}, "sites": [["Cu", "4c", 0.25, 0.25, 0], ["C", "8f", 0.047, 0.1305, 0.261], ["C", "8f", 0.0549, 0.1935, 0.9355], ["C", "8f", 0.1054, 0.2694, 0.329], ["C", "8f", 0.1074, 0.1876, 0.6813], ["C", "8f", 0.107, 0.3428, 0.4269], ["C", "8f", 0.1583, 0.3329, 0.2953], ["C", "8f", 0.1553, 0.4761, 0.4805], ["C", "8f", 0.2047, 0.4676, 0.3527], ["N", "8f", 0.0191, 0.1963, 0.5716], ["N", "8f", 0.1283, 0.1902, 0.9575], ["N", "8f", 0.1894, 0.1814, 0.7726], ["N", "8f", 0.2013, 0.4599, 0.9415], ["H", "8f", 0.0331, 0.1163, 0.1647], ["H", "8f", 0.0684, 0.2992, 0.4592], ["H", "8f", 0.0896, 0.0338, 0.3232], ["H", "8f", 0.1631, 0.2799, 0.2234], ["H", "8f", 0.1573, 0.4637, 0.0559], ["H", "8f", 0.2445, 0.4788, 0.826]], "relaxed_in": "r²SCAN+rVV10", "starting_structure": "a measured one from the Crystallography Open Database"}, "values": {"magnetic_order": "ferromagnetic", "kind_of_order_is_decided_in_this_method": false, "net_moment_μB_per_formula_unit": 1.0, "magnetisation_T": 0.029, "site_moments_μB": {"Cu": 0.68, "N2": 0.03, "N4": 0.06}}, "ground_state": {"method": "r²SCAN+rVV10", "program": "dft", "energy_above_hull_meV_per_atom": 270}, "notes_on_the_results": {"notes": ["The magnetic order is undecided, since the lowest states are too close to rank with confidence. One of them has opposed spins and no net moment, and the values are for another. The spins lie 7.0 Å or more apart and hardly couple, so they would be paramagnetic at all but the lowest temperatures."]}}